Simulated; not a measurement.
{"formula": "HgGa2SeS3", "space_group": "P1", "property": "Bader charges", "method": {"name": "r²SCAN, with Bader's analysis of the density", "program": "our DFT code", "known_error": "In our tests on over 100 crystals, our DFT code's and VASP's mean charges of an element differed by 0.01 e in the median, and by about 0.3 e at most, in perchlorates, where our DFT code's match a calculation with all the electrons."}, "notes": ["A Bader charge is not an oxidation state: in a salt it's usually smaller, and in an alloy it also counts how the atoms share the space.", "Our own script averages the atoms' charges, and gives any maximum of the density on a bond between two like atoms of a non-metal or metalloid to those atoms.", "The values leave out spin–orbit coupling.", "The remaining notes are on the crystal's structure and ground state.", "The gap in r²SCAN is typically 20 to 30% too narrow, by our tests."], "structure": {"cell": {"a": 5.615, "b": 5.678, "c": 6.495, "alpha": 114.86, "beta": 114.82, "gamma": 90.84}, "sites": [["Hg", "1a", 0, 0, 0], ["Ga", "1a", 0.2457, 0.7428, 0.4947], ["Ga", "1a", 0.4991, 0.5069, 0.0026], ["Se", "1a", 0.5983, 0.1395, 0.7122], ["S", "1a", 0.1402, 0.6011, 0.7341], ["S", "1a", 0.401, 0.4105, 0.2703], ["S", "1a", 0.8695, 0.8582, 0.2719]], "relaxed_in": "r²SCAN", "starting_structure": "a calculated one from the Open Quantum Materials Database"}, "values": {"mean_charges_e": {"Hg": 0.56, "Ga": 1.26, "Se": -0.62, "S": -0.82}, "mean_basin_volumes_Å3": {"Hg": 24.7, "Ga": 13.1, "Se": 30.7, "S": 28.1}}, "ground_state": {"method": "r²SCAN", "program": "our DFT code", "energy_above_hull_meV_per_atom": 3, "magnetic_order": "none"}, "run_times": {"this_property": ["Our DFT code, r²SCAN single point with Bader charges (7 atoms, 294 k-points): 18 s on 16 vCPUs (Intel Xeon)."]}}